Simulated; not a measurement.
{"formula": "Cu2MnSnTeSe3", "space_group": "Cm", "property": "Mössbauer parameters", "of": {"nucleus": "119Sn"}, "method": {"name": "r²SCAN+rVV10", "program": "dft", "known_error": "In our tests its isomer shifts missed 27 measured ones by 0.12 mm/s on average, and its splittings were typically a quarter off, and too large for tin(II)."}, "notes": ["The parameters are for atoms at rest. Velocities are for the γ ray of 23.87 keV. The splitting has the sign of eQVzz, for the excited level's tabulated quadrupole moment Q of −132 mb (Stone, IAEA, INDC(NDS)-0833, 2021).", "The hyperfine field rests on the calculated magnetic order, leaves out its orbital and dipolar parts, and isn't given as a value. At Sb in Pd₂MnSb it was 15% too large (Phys. Rev. C 13, OSTI 7362589).", "The isomer shift is against CaSnO₃ or SnO₂, from the density at the nucleus by a straight line that is fitted to the measured shifts of 27 sites. How well it ranks similar crystals hasn't been tested.", "Spin–orbit coupling is left out, which can move the gradients at and beside Sn and Te. In our tests it moved some heavy elements' by next to nothing, and Bi's in Bi₂Se₃ by over half.", "The gradients are those of the magnetic state, whose order, uneven filling of the orbitals or slight distortion can give a site a gradient or an asymmetry that the structure's symmetry forbids.", "The remaining notes are on the crystal's structure and ground state.", "r²SCAN+rVV10 can choose the wrong magnetic order, or give one to a crystal that really has none."], "caution": "The crystal's structure or ground state is in some doubt; see the notes after the results.", "values": {"sites": {"Sn": {"isomer_shift_mm_per_s": 1.97, "quadrupole_splitting_mm_per_s": 0.24, "Vzz_1e21_V_per_m2": -2.87, "asymmetry": 0.27, "Vzz_axis": "towards a neighbouring Te", "contact_hyperfine_field_T": null}}}, "structure": {"cell": {"a": 8.263, "b": 8.247, "c": 7.08, "beta": 125.23}, "sites": [["Cu", "4b", 0, 0.2373, 0], ["Mn", "2a", 0.5012, 0, 0.5307], ["Sn", "2a", 0.0159, 0, 0.5142], ["Te", "2a", 0.6082, 0, 0.2331], ["Se", "2a", 0.1284, 0, 0.241], ["Se", "4b", 0.1432, 0.2508, 0.7851]], "relaxed_in": "r²SCAN+rVV10", "starting_structure": "a calculated one from the Open Quantum Materials Database"}, "ground_state": {"method": "r²SCAN+rVV10", "program": "dft", "energy_above_hull_meV_per_atom": 41, "magnetic_order": "antiferromagnetic"}, "notes_on_the_results": {"notes": ["At Sn the calculation gives a contact hyperfine field of size 0.6 T.", "By Löwdin's projections, Sn's valence shell holds 1.37 s and 2.08 p electrons, of which the p orbital along the axis of Vzz holds 0.73 electrons, and the two across it 0.67 each on average. These counts move charge from anions to cations, so they compare only between sites with like neighbours, and to about 0.03 electron. In our tests an imbalance of under 0.2 electron followed the gradient poorly. In a few test crystals an s electron was worth about +3.6 mm/s of shift, and a p electron −0.4.", "The remaining notes are on the crystal's structure and ground state.", "The ground state's band edges weren't searched for again with spin–orbit coupling, so its gap with that may be too wide.", "Calculated moments can open a gap as narrow as this crystal's in one that is really a metal, as r²SCAN's do in TaSe₂, though a real gap may also be wider."]}, "run_times": {"this_property": ["r²SCAN+rVV10 single point with electric field gradients (16 atoms, 210 k-points, spin-polarised): 4.3 min on 16 vCPUs (AMD EPYC).", "r²SCAN+rVV10 single point (16 atoms, 210 k-points, spin-polarised): 5.2 min on 16 vCPUs (AMD EPYC).", "Together these used 2.5 vCPU-hours."]}}